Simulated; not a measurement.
{"formula": "K2(HCO3)F·H2O", "space_group": "P2_1/m", "property": "Seebeck coefficient against doping and temperature", "of": {"carriers": "holes"}, "method": {"name": "Boltzmann equation at a constant relaxation time, on r²SCAN's bands with spin–orbit coupling", "program": "The DFT code and BoltzTraP2 26.3.1", "known_error": "In our only tests with gaps over 1 eV in r²SCAN, on three oxides and TiCoSb, whose gaps reach 2.2 eV, it fell short of all 14 measured coefficients, typically by a third."}, "notes": ["BoltzTraP2 interpolated the bands from 110 k-points that symmetry leaves distinct, and misses further points near the edges by about 1 meV.", "Each mass is that of one parabolic band with as many holes and the same conductivity or Seebeck coefficient.", "While one sign of carrier conducts, the coefficient depends on how the relaxation time changes with energy, and not on its length. The second set of values has scattering in proportion to the density of states, which in doped crystals missed measurements by more, nearly always falling short, and sometimes had the wrong sign.", "Doping only moves the Fermi level in the static crystal's bands, which is crude at 10²¹ per cm³. Phonon drag and polarons are left out, and whether the crystal can be so doped or so heated isn't calculated.", "The remaining notes are on the crystal's structure and ground state.", "The gap in r²SCAN is typically 20 to 30% too narrow, by our tests."], "caution": "Some of these results are doubtful; see the notes after them.", "values": {"net_doping_per_cm3": [1e+18, 1e+19, 1e+20, 1e+21], "seebeck_coefficient_microvolt_per_K": {"300 K": [820, 621, 422, 219], "600 K": [827, 629, 430, 226], "900 K": [828, 629, 430, 227]}, "seebeck_coefficient_with_scattering_by_density_of_states_microvolt_per_K": {"300 K": [833, 634, 436, 232], "600 K": [834, 635, 436, 232], "900 K": [832, 634, 435, 231]}, "seebeck_coefficient_by_axis_microvolt_per_K": {"best conducting": {"300 K": [819, 621, 422, 218], "600 K": [825, 626, 427, 223], "900 K": [825, 627, 428, 224]}, "second": {"300 K": [837, 639, 440, 244], "600 K": [860, 661, 462, 260], "900 K": [854, 656, 457, 254]}, "third": {"300 K": [811, 612, 413, 212], "600 K": [826, 627, 428, 225], "900 K": [828, 630, 431, 228]}}, "conductivity_over_relaxation_time_1e18_per_ohm_m_s": {"300 K": [0.0019, 0.019, 0.19, 1.9], "600 K": [0.0014, 0.014, 0.14, 1.3], "900 K": [0.001, 0.01, 0.1, 0.96]}, "conductivity_over_relaxation_time_by_axis_1e18_per_ohm_m_s": {"best conducting": {"300 K": [0.0052, 0.052, 0.52, 5.1], "600 K": [0.0037, 0.037, 0.37, 3.5], "900 K": [0.0027, 0.027, 0.27, 2.5]}, "second": {"300 K": [0.00033, 0.0033, 0.033, 0.32], "600 K": [0.0003, 0.003, 0.03, 0.29], "900 K": [0.00025, 0.0025, 0.025, 0.25]}, "third": {"300 K": [0.00019, 0.0019, 0.019, 0.18], "600 K": [0.00013, 0.0013, 0.013, 0.12], "900 K": [9.6e-05, 0.00096, 0.0096, 0.091]}}, "fermi_level_below_the_valence_band_top_eV": {"300 K": [-0.21, -0.15, -0.09, -0.02], "600 K": [-0.44, -0.32, -0.2, -0.08], "900 K": [-0.68, -0.5, -0.32, -0.14]}, "conductivity_mass_in_electron_masses": {"300 K": [15, 15, 15, 15], "600 K": [21, 21, 21, 22], "900 K": [28, 28, 28, 29]}, "seebeck_mass_in_electron_masses": {"300 K": [13, 13, 12, 11], "600 K": [6.6, 6.6, 6.6, 6.0], "900 K": [4.4, 4.4, 4.4, 4.0]}, "highest_power_factor_over_relaxation_time_1e10_W_per_m_K2_s": {"300 K": 9.0, "600 K": 6.7, "900 K": 4.9}, "doping_at_that_power_factor_per_cm3": {"300 K": 1e+21, "600 K": 1e+21, "900 K": 1e+21}, "seebeck_coefficient_at_that_power_factor_microvolt_per_K": {"300 K": 219, "600 K": 226, "900 K": 227}, "gap_of_these_bands_eV": 5.58}, "structure": {"cell": {"a": 5.431, "b": 7.152, "c": 7.443, "beta": 105.36}, "sites": [["K", "4f", 0.2048, 0.0033, 0.2657], ["H", "2e", 0.2881, 0.25, 0.8562], ["H", "2e", 0.291, 0.25, 0.6465], ["H", "2e", 0.6881, 0.25, 0.3901], ["C", "2e", 0.6902, 0.25, 0.1292], ["O", "2e", 0.1764, 0.25, 0.7279], ["O", "2e", 0.4503, 0.25, 0.0876], ["O", "2e", 0.8166, 0.25, 0.3141], ["O", "2e", 0.8313, 0.25, 0.0203], ["F", "2e", 0.5022, 0.25, 0.5103]], "relaxed_in": "r²SCAN", "starting_structure": "a measured one from the Crystallography Open Database"}, "ground_state": {"method": "r²SCAN", "program": "dft", "energy_above_hull_meV_per_atom": 0, "magnetic_order": "none"}, "notes_on_the_results": {"notes": ["The holes are so heavy that they may hop rather than move in bands, which the calculation assumes.", "The bands have a gap of 5.58 eV, against a gap of 5.58 eV without spin–orbit coupling.", "Within 0.3 eV of their top, the valence bands have maxima at the zone-boundary point k = (0, 0, 0.5) (one valley) and at the zone-boundary point k = (0, 0.5, 0) (one valley, 0.01 eV lower). Here k is in the reciprocal axes of the conventional cell. Valleys with a barrier of under 15 meV between them count as one.", "The values without an axis are for grains of all orientations side by side. In so low a symmetry the axes are the conductivity's principal ones, which are found anew at each doping and temperature. It can conduct under 5% as well along the third as it does at best, so the coefficient there is of little use.", "The highest power factor is sought among the dopings of 10¹⁷ to 10²¹ per cm³ that give the coefficient the carriers' own sign, and leave the Fermi level within 0.5 eV of the gap. At 300, 600 and 900 K it is still rising at one of those limits."]}, "run_times": {"this_property": ["r²SCAN+SOC single point with band energies, 3 runs (22 atoms, 36 k-points): from 13 s (bands at 50 k-points) to 39 s (bands at 78 k-points) on 16 vCPUs, summing to 68 s.", "BoltzTraP2, band interpolation and Boltzmann transport (22 atoms, 10 bands, 110 irreducible k-points): 5 s on 4 vCPUs (AMD EPYC).", "BoltzTraP2, band interpolation and search for valleys (22 atoms, 10 bands, 110 irreducible k-points): 2 s on 4 vCPUs (AMD EPYC).", "Together these used 19 vCPU-minutes."]}}